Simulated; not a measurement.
{"formula": "NiBi2", "space_group": "Pnma", "property": "optical response and colour of a metal", "method": {"name": "r²SCAN+rVV10", "program": "dft", "known_error": "In our tests on 21 metals, its reflectance near 633 nm missed the measured one by 4 percentage points in the median, but by 19 to 28 in copper, TiN and AuAl₂, and in an earlier test by 38 in VN."}, "notes": ["The spectrum is that of independent particles, without local fields or spin–orbit coupling. The free electrons' damping isn't calculated, but taken as 0.1 eV. The transitions between bands are smeared by 0.1 eV, and their lifetimes, which would smooth peaks and dips, are left out.", "A reflectance is a flat surface's at normal incidence, and the colour is that of its mirror reflection in daylight. They and ε are means over polarisations. The film is free-standing and has that mean ε, and the sunlight is AM1.5G. The sphere is far smaller than the wavelength, and a value for a range is a mean over photon energy. The dip is the lowest clear local minimum from 390 to 750 nm, and its place is only rough.", "Local fields would change ε most for light polarised perpendicular to its layers.", "The lowest plasmon is taken as the first energy at which ε₁ rises through zero with an ε₂ under 2, or under 5 if that zero is sharp. The strongest peak of energy loss can lie far higher. Over 8 eV ε₁ often grazes zero, so the plasmon can be many eV wide, and another zero could have counted. Its energy hasn't been tested against measurement."], "caution": "The crystal's structure or ground state is in some doubt; see the notes after the results.", "values": {"unscreened_plasma_energy_of_free_electrons_eV": 4.0, "least_unscreened_plasma_energy_over_polarisations_eV": 3.03, "polarisation_of_plasmon_and_onset": "along a", "lowest_plasmon_eV": 15.63, "interband_onset_eV": null, "reflectance_percent": {"450 nm": 58, "550 nm": 60, "633 nm": 62, "650 nm": 62}, "permittivity_at_633_nm": {"ε1": -4.1, "ε2": 28}, "dip_in_reflectance": {"wavelength_nm": 440, "reflectance_percent": 58}, "interband_ε2": {"0.5 eV": 80, "0.75 eV": 55, "1 eV": 50, "1.25 eV": 42, "1.5 eV": 36, "2 eV": 27, "3 eV": 20, "5 eV": 7.3}, "plasmonic_quality_−ε1/ε2_at_633_nm": 0.15, "colour_CIELAB": {"L*": 82, "a*": 1, "b*": 2, "C*": 2}, "sunlight_absorbed_by_an_opaque_piece_percent": 36, "daylight_through_a_10_nm_film_percent": 17, "width_of_hyperbolic_range_eV": 0.0, "absorption_of_a_small_sphere_in_water_um2_per_um3": {"400 to 700 nm": 12, "700 to 1350 nm": 3.8}, "mean_interband_ε2_from_800_to_2500_nm": 50}, "structure": {"cell": {"a": 5.544, "b": 4.031, "c": 12.54}, "sites": [["Ni", "4c", 0.1448, 0.25, 0.0211], ["Bi", "4c", 0.138, 0.25, 0.4115], ["Bi", "4c", 0.3801, 0.25, 0.6637]], "relaxed_in": "r²SCAN+rVV10", "starting_structure": "a calculated one from the Open Quantum Materials Database"}, "ground_state": {"method": "r²SCAN+rVV10", "program": "dft", "energy_above_hull_meV_per_atom": 13, "magnetic_order": "none"}, "notes_on_the_results": {"notes": ["The free electrons' plasma energy is 4.00 eV (4.5 along a, 4.3 along b and 3.0 along c). The plasmon is given for light polarised along a, where the crystal conducts best. With the transitions between bands, the lowest plasmon lies at 15.63 eV, where that polarisation's ε₁ rises through zero and ε₂, with the free electrons' part, is 0.62.", "For light polarised along a, the ε₂ of the transitions between bands is already over 1 at 0.3 eV, the lowest energy that is looked at, so no onset is given. A clear window, in which it stays under 1 just above the plasmon, is looked for only where the plasmon lies under 5 eV.", "At 633 nm, by axis, ε is −6.9 + 29i along a, 1.6 + 27i along b and −7.1 + 27i along c. Depending on the polarisation, it reflects 64% along a, 58% along b and 63% along c, a contrast of 6 points.", "The absorption of a small sphere of it in water has no strong, clear peak between 0.5 and 5 eV, but rises to 63 μm² per μm³ by 5 eV. The sphere's plasmon needs ε₁ near −3.5 and a small ε₂.", "From 1.23 eV to 2.09 eV, ε₁ is negative for one polarisation and positive for another, and that is the widest of several such stretches. But to count as hyperbolic it has to be larger in size than ε₂ in both, and no such range is 0.05 eV wide. Within that stretch it comes nearest at 1.88 eV, where ε is −7.0 + 30i along a, 2.2 + 27i along b and −7.3 + 28i along c.", "The remaining notes are on the crystal's structure and ground state.", "The crystal lies 13 meV per atom above another structure of this formula, one built by analogy with a form of NiSb₂, in space group Pnnm.", "Another structure of this formula, a measured one (COD 4003075) in space group C2/m, lies 9 meV per atom below the crystal."]}, "run_times": {"this_property": ["r²SCAN+rVV10 single point with independent-particle optics (12 atoms, 216 k-points, 108-point k-mesh for the optics, 197 bands, k·p interpolation between the k-points): 93 s on 16 vCPUs (Intel Xeon)."]}}